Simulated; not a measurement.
{"material": "amorphous SiO₂/largely crystalline HfO₂ with an oxide layer of 50% Mg and 50% Sc, at 10.9×10¹⁴ cations/cm²", "family": "thinner and thicker dipole layers between amorphous silica and largely crystalline hafnia", "design": {"dopant": "Sc", "codopant": "Mg", "share": 50, "cations": 12}, "added_cations_1e14_per_cm2": {"Mg": 5.44, "Sc": 5.44}, "method": "Learned potentials made this structure. NEP89 quenched the two films, and PET-MAD relaxed them, and then, with every mass set to 25 u, melted the middle of the stack at 5000 K, held it at 3200 K for 4.5 ps, cooled it to 1400 K in 9 ps and then to 100 K, and relaxed it. r²SCAN at 500 eV (PAW, Γ point, dipole correction) then relaxed it for up to 12 steps, towards 0.12 eV/Å. Atoms tagged 0 stayed where the potentials put them, and those tagged 2 moved as one body. The undoped stacks' and crystalline oxides' values were calculated beforehand in the DFT code, with the same PAW files. A threshold shift is the vacuum step of a blank, which is the same stack with a layer of HfO₂, less this stack's. The blank's layer has as many cations as this one. What HSE06 adds to the blank is taken from a blank with eight. No cell was tested for whether bonds still join the silica to the hafnia.", "check_against_measurements": "At this dose the method failed its check. With La, Al and Y, mean shifts from the blank were 0.37 V off, where predicting no shift gives 0.29, though the three came out in the measured order. From the stack with no layer, which wasn't the check's zero, they were 0.20 V off. The measured values were interpolated or scaled from other doses, and the other elements and quantities are unchecked at this one. Measured with Mg alone, in other stacks: −0.2 V (Ritzenthaler et al., ICICDT 2015) and −0.5 V (Sato et al., VLSI Symposium 2008), both at unknown doses. Measured with Sc alone, in other stacks: −0.05 V for a whole film of its oxide, with fixed charge taken out (Adachi et al., ECS Transactions 11(4), 157, 2007).", "limits": "There is no silicon channel, gate metal or fixed charge, and the layer was put at the interface by hand. The potentials have no explicit long-range electrostatics. PET-MAD's energies favour large dipoles more than r²SCAN's do, so it probably exaggerates differences between layers. The slab's free faces can set its gap. The melt's height is fixed by an assumed volume for each oxide, which the added thickness mostly repeats.", "note": "This is one small glass. Its step scatters from glass to glass by 0.6 to 1.2 V, depending on the layer, so only the mean of many is a prediction. A state's shares are as the DFT code divides it among the atoms, and another division would give other shares.", "zero_of_the_shifts": "The blank only adds HfO₂ to HfO₂, which should shift nothing, yet its vacuum step lies 0.41 ± 0.05 V from that of the stack with no layer, for an unknown cause. So the zero of these shifts is unsure by about that much, and those from the blank were mostly more negative than the measured ones.", "threshold_shift_of_all_cells_V": {"mean": -0.558, "standard_error": 0.078, "cells": 127, "mean_from_the_stack_with_no_layer": -0.146}, "r2SCAN": {"vacuum_step_hafnia_less_silica_eV": -0.764, "slab_gap_eV": 4.491, "highest_filled_state_shares": {"O": 0.91, "Si": 0.01, "Hf": 0.02, "Mg": 0.02, "Sc": 0.04}, "lowest_empty_state_shares": {"O": 0.41, "Si": 0.0, "Hf": 0.58, "Mg": 0.0, "Sc": 0.01}, "threshold_shift_V": -0.488, "largest_force_left_eV_per_angstrom": 0.088, "dopants": {"Mg": {"effective_coordination_number": 4.46, "oxygen_bond_angstrom": 2.05, "share_of_its_oxygens_on_Si": 0.52, "share_of_its_oxygens_on_Hf": 0.43}, "Sc": {"effective_coordination_number": 4.35, "oxygen_bond_angstrom": 2.033, "share_of_its_oxygens_on_Si": 0.46, "share_of_its_oxygens_on_Hf": 0.42}}, "Si_O_Si_bridges": 40, "oxygens_on_one_Si": 16, "O_O_bonds": 0}, "structure_from_the_learned_potentials": {"cell_angstrom": [10.5, 10.5, 29.0], "elements": "O O O O Si O O Si Si Si O O Si O O O O Si Si O O O O O Si Si O Si O O O O O Si Si Si O Si Si Si Si O O O O O O Si O O O O O O O O O O Si Si Si O O Si O O Si O O O Si O O O Hf O O Hf O O O Hf O O Hf O Hf Hf O O O O Hf Hf Hf O O O Hf Hf O O O O O O O Hf Hf Hf Hf O O Hf Hf O O O O Hf O O Hf Hf O Hf O Hf O O O Hf O O O O O O Hf O O O O O Mg O Sc O O O O Sc O Mg O Sc O Mg Mg O Sc O Mg O O Sc Sc Mg O O O", "tags": "010010111110011101101110100110101000000001110010011010100001000001101110212112121222212221121112211222222211111112221111121121121212121222221211111111111111111111111111111", "positions_angstrom": [[6.782, 2.084, 7.281], [8.33, 8.293, 10.702], [2.41, 1.189, 8.078], [6.141, 0.869, 5.041], [4.145, 0.867, 15.603], [6.708, 7.78, 6.31], [6.45, 5.844, 12.106], [10.334, 1.125, 11.312], [10.353, 5.512, 9.545], [9.458, 6.28, 15.286], [10.405, 2.596, 12.035], [4.824, 8.987, 5.162], [7.979, 6.825, 6.728], [6.031, 10.383, 11.896], [4.775, 5.98, 9.85], [4.457, 10.239, 14.492], [10.348, 5.186, 7.963], [2.418, 0.365, 9.518], [8.955, 7.361, 9.594], [9.706, 1.882, 7.683], [1.215, 0.784, 10.527], [8.219, 6.0, 14.301], [0.092, 7.145, 9.77], [5.014, 4.557, 7.478], [5.234, 0.872, 10.943], [10.426, 5.354, 6.348], [1.465, 5.712, 5.896], [1.007, 3.821, 11.904], [2.19, 9.333, 9.069], [2.702, 5.34, 8.173], [0.698, 4.507, 10.434], [10.083, 3.88, 5.791], [9.712, 0.25, 12.51], [9.359, 0.531, 8.518], [7.016, 2.098, 5.668], [4.957, 0.007, 5.769], [5.346, 5.989, 5.219], [6.513, 0.741, 8.138], [1.21, 9.049, 7.801], [5.143, 7.518, 5.829], [9.977, 2.309, 6.137], [8.751, 5.738, 10.059], [4.075, 5.257, 14.427], [1.13, 4.825, 13.087], [9.336, 6.486, 5.852], [7.905, 10.429, 8.156], [3.777, 0.464, 10.37], [2.366, 6.455, 7.046], [0.948, 1.643, 5.802], [5.339, 5.831, 16.631], [6.127, 1.187, 9.632], [7.331, 5.355, 6.917], [9.772, 4.991, 16.284], [8.602, 1.874, 5.328], [3.921, 3.487, 9.564], [1.222, 7.476, 7.592], [6.362, 3.542, 5.268], [3.753, 7.246, 6.692], [2.174, 0.802, 6.482], [4.964, 6.135, 11.513], [5.979, 4.816, 6.198], [10.334, 9.829, 8.077], [5.356, 10.391, 7.367], [4.13, 4.898, 8.794], [1.809, 9.721, 6.454], [4.472, 7.494, 12.202], [3.799, 3.353, 11.147], [3.577, 0.885, 5.662], [9.236, 0.911, 10.099], [4.922, 2.307, 11.762], [0.655, 4.027, 16.413], [8.545, 7.534, 8.047], [7.545, 5.504, 22.132], [3.905, 6.77, 18.413], [2.293, 6.623, 22.429], [9.322, 9.395, 20.058], [0.443, 1.456, 18.356], [9.295, 1.371, 22.43], [5.916, 7.903, 15.262], [7.543, 8.03, 21.94], [9.264, 1.586, 20.279], [4.043, 4.039, 23.529], [4.035, 2.782, 21.946], [5.793, 7.995, 23.892], [2.293, 1.374, 22.43], [0.419, 9.427, 18.01], [5.795, 6.621, 22.424], [4.042, 9.288, 23.527], [2.296, 5.189, 23.959], [0.236, 9.993, 15.218], [9.253, 4.103, 19.738], [0.54, 8.029, 21.943], [7.574, 8.164, 19.826], [0.658, 8.401, 16.139], [4.015, 2.93, 19.873], [5.796, 5.187, 23.953], [0.541, 2.78, 21.948], [7.612, 9.495, 18.085], [5.836, 0.308, 18.547], [5.794, 1.372, 22.429], [9.294, 2.744, 23.901], [2.291, 7.996, 23.898], [5.793, 10.436, 23.955], [2.294, 10.438, 23.957], [4.043, 0.257, 22.137], [7.543, 2.78, 21.945], [5.8, 6.862, 20.252], [0.464, 2.938, 19.831], [7.516, 3.017, 19.764], [2.204, 0.415, 18.416], [4.146, 8.248, 19.806], [6.154, 3.756, 15.06], [2.861, 0.408, 16.529], [0.543, 9.285, 23.528], [7.544, 9.284, 23.526], [9.294, 10.434, 23.957], [4.647, 9.174, 17.937], [2.386, 9.332, 19.673], [7.144, 4.036, 17.954], [9.276, 0.271, 18.649], [9.316, 6.904, 20.229], [7.544, 0.255, 22.139], [2.26, 5.505, 18.65], [5.812, 5.501, 18.559], [9.293, 7.993, 23.895], [0.543, 8.113, 19.768], [2.19, 1.616, 20.261], [7.545, 4.038, 23.525], [4.024, 1.34, 18.633], [9.292, 5.187, 23.955], [2.224, 6.851, 20.3], [0.544, 4.036, 23.532], [5.878, 1.603, 20.249], [5.792, 2.747, 23.897], [0.646, 6.759, 18.225], [0.544, 0.253, 22.137], [0.546, 5.502, 22.139], [2.292, 2.746, 23.902], [9.296, 6.621, 22.426], [4.035, 8.032, 21.943], [7.446, 6.805, 18.271], [4.043, 5.506, 22.138], [5.75, 4.116, 20.098], [2.046, 4.893, 16.204], [4.856, 3.451, 13.617], [3.86, 2.369, 14.995], [5.454, 8.879, 13.431], [2.368, 2.925, 11.669], [5.56, 1.078, 16.537], [7.62, 1.52, 18.281], [3.955, 4.188, 18.194], [7.103, 2.521, 16.294], [5.875, 9.405, 20.093], [6.141, 5.798, 14.791], [9.168, 7.551, 16.29], [10.095, 1.207, 14.543], [0.339, 6.852, 14.674], [9.268, 5.683, 18.474], [8.005, 9.877, 11.854], [0.523, 2.712, 15.56], [4.1, 4.179, 16.056], [2.516, 7.747, 15.776], [7.376, 8.147, 16.633], [4.191, 4.706, 11.937], [2.233, 4.142, 20.113], [8.062, 6.866, 12.4], [4.315, 7.735, 16.506], [2.145, 5.92, 14.399], [8.41, 1.502, 15.344], [0.773, 4.006, 18.06], [7.428, 8.502, 13.13]]}, "structure_after_r2SCAN": {"cell_angstrom": [10.5, 10.5, 29.0], "elements": "O O O O Si O O Si Si Si O O Si O O O O Si Si O O O O O Si Si O Si O O O O O Si Si Si O Si Si Si Si O O O O O O Si O O O O O O O O O O Si Si Si O O Si O O Si O O O Si O O O Hf O O Hf O O O Hf O O Hf O Hf Hf O O O O Hf Hf Hf O O O Hf Hf O O O O O O O Hf Hf Hf Hf O O Hf Hf O O O O Hf O O Hf Hf O Hf O Hf O O O Hf O O O O O O Hf O O O O O Mg O Sc O O O O Sc O Mg O Sc O Mg Mg O Sc O Mg O O Sc Sc Mg O O O", "tags": "010010111110011101101110100110101000000001110010011010100001000001101110212112121222212221121112211222222211111112221111121121121212121222221211111111111111111111111111111", "positions_angstrom": [[6.782, 2.084, 7.281], [8.293, 8.216, 10.719], [2.41, 1.189, 8.078], [6.141, 0.869, 5.041], [3.921, 0.58, 15.513], [6.708, 7.78, 6.31], [6.388, 5.764, 12.059], [10.303, 1.034, 11.289], [10.325, 5.462, 9.546], [9.283, 5.985, 15.197], [10.376, 2.501, 11.987], [4.824, 8.987, 5.162], [7.979, 6.825, 6.728], [5.988, 10.282, 11.88], [4.772, 5.979, 9.821], [4.261, 10.011, 14.358], [10.348, 5.186, 7.963], [2.406, 0.334, 9.508], [8.936, 7.315, 9.6], [9.706, 1.882, 7.683], [1.186, 0.684, 10.519], [8.036, 5.725, 14.225], [0.071, 7.088, 9.794], [5.014, 4.557, 7.478], [5.222, 0.794, 10.93], [10.426, 5.354, 6.348], [1.465, 5.712, 5.896], [0.982, 3.7, 11.826], [2.21, 9.304, 9.049], [2.702, 5.34, 8.173], [0.663, 4.401, 10.368], [10.083, 3.88, 5.791], [9.66, 0.135, 12.458], [9.359, 0.531, 8.518], [7.016, 2.098, 5.668], [4.957, 0.007, 5.769], [5.346, 5.989, 5.219], [6.513, 0.741, 8.138], [1.21, 9.049, 7.801], [5.143, 7.518, 5.829], [9.977, 2.309, 6.137], [8.721, 5.683, 10.032], [3.909, 4.974, 14.347], [1.093, 4.706, 12.994], [9.336, 6.486, 5.852], [7.905, 10.429, 8.156], [3.763, 0.42, 10.353], [2.366, 6.455, 7.046], [0.948, 1.643, 5.802], [5.181, 5.488, 16.527], [6.12, 1.155, 9.636], [7.331, 5.355, 6.917], [9.605, 4.678, 16.154], [8.602, 1.874, 5.328], [3.929, 3.451, 9.498], [1.222, 7.476, 7.592], [6.362, 3.542, 5.268], [3.753, 7.246, 6.692], [2.174, 0.802, 6.482], [4.909, 6.063, 11.483], [5.979, 4.816, 6.198], [10.334, 9.829, 8.077], [5.356, 10.391, 7.367], [4.13, 4.898, 8.794], [1.809, 9.721, 6.454], [4.375, 7.394, 12.172], [3.784, 3.287, 11.071], [3.577, 0.885, 5.662], [9.214, 0.914, 10.079], [4.893, 2.238, 11.721], [0.492, 3.737, 16.289], [8.545, 7.534, 8.047], [7.313, 5.072, 21.992], [3.67, 6.392, 18.265], [2.061, 6.192, 22.289], [9.099, 8.987, 19.904], [0.212, 1.072, 18.2], [9.063, 0.94, 22.29], [5.724, 7.588, 15.157], [7.311, 7.599, 21.8], [9.041, 1.169, 20.14], [3.811, 3.608, 23.389], [3.803, 2.351, 21.806], [5.561, 7.564, 23.752], [2.061, 0.943, 22.29], [0.221, 9.044, 17.89], [5.563, 6.19, 22.284], [3.81, 8.857, 23.387], [2.064, 4.758, 23.819], [0.047, 9.685, 15.109], [9.04, 3.69, 19.609], [0.308, 7.598, 21.803], [7.353, 7.777, 19.701], [0.47, 8.101, 16.015], [3.799, 2.537, 19.746], [5.564, 4.756, 23.813], [0.309, 2.349, 21.808], [7.377, 9.118, 17.962], [5.613, -0.079, 18.422], [5.562, 0.941, 22.289], [9.062, 2.313, 23.761], [2.059, 7.565, 23.758], [5.561, 10.005, 23.816], [2.062, 10.007, 23.817], [3.811, -0.174, 21.997], [7.311, 2.348, 21.805], [5.568, 6.454, 20.114], [0.247, 2.532, 19.691], [7.3, 2.604, 19.646], [1.975, 0.024, 18.301], [3.923, 7.851, 19.677], [5.987, 3.432, 14.962], [2.641, 0.072, 16.41], [0.311, 8.854, 23.388], [7.312, 8.853, 23.386], [9.062, 10.003, 23.817], [4.417, 8.795, 17.806], [2.165, 8.924, 19.545], [6.938, 3.654, 17.843], [9.052, -0.116, 18.509], [9.087, 6.493, 20.103], [7.312, -0.176, 21.999], [2.046, 5.12, 18.537], [5.608, 5.11, 18.453], [9.061, 7.562, 23.755], [0.323, 7.714, 19.643], [1.943, 1.195, 20.12], [7.313, 3.607, 23.386], [3.797, 0.939, 18.536], [9.061, 4.756, 23.815], [2.005, 6.441, 20.172], [0.312, 3.605, 23.392], [5.666, 1.193, 20.116], [5.56, 2.316, 23.757], [0.425, 6.364, 18.118], [0.312, -0.178, 21.998], [0.314, 5.071, 21.999], [2.06, 2.315, 23.762], [9.064, 6.19, 22.286], [3.803, 7.601, 21.803], [7.241, 6.421, 18.149], [3.811, 5.074, 21.998], [5.535, 3.709, 19.983], [1.867, 4.635, 16.131], [4.662, 3.158, 13.571], [3.639, 2.087, 14.924], [5.372, 8.697, 13.406], [2.355, 2.825, 11.574], [5.326, 0.761, 16.442], [7.398, 1.135, 18.15], [3.761, 3.812, 18.079], [6.901, 2.182, 16.209], [5.644, 9.002, 19.967], [5.98, 5.476, 14.68], [8.996, 7.243, 16.213], [9.951, 0.932, 14.495], [0.125, 6.58, 14.534], [9.054, 5.303, 18.386], [7.939, 9.748, 11.907], [0.408, 2.45, 15.394], [3.902, 3.889, 15.97], [2.326, 7.439, 15.626], [7.177, 7.769, 16.526], [4.131, 4.64, 11.855], [2.015, 3.726, 19.983], [8.012, 6.742, 12.396], [4.117, 7.36, 16.389], [2.024, 5.743, 14.342], [8.259, 1.187, 15.297], [0.575, 3.625, 17.926], [7.379, 8.362, 13.158]]}, "run_times": ["melt and quench of 2 cells with the learned potential PET-MAD, 64 runs (171 atoms): 2,186 to 6,576 s each on 4 vCPUs (AMD EPYC, Intel Xeon).", "r²SCAN relaxation, 127 runs (171 atoms): 106 to 808 s each on 16 vCPUs (AMD EPYC, Intel Xeon).", "HSE06 single point, 4 runs (171 atoms): 643 to 748 s each on 16 vCPUs (AMD EPYC)."]}